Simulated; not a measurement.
{"formula": "RbBiIn2I6", "space_group": "R3", "property": "orbital make-up of the electronic states", "method": {"name": "r²SCAN+rVV10, with Löwdin's projections of the states", "program": "our DFT code", "known_error": "In our tests on 61 crystals, our DFT code and VASP agreed within 0.05 eV on a centre and 1 point on a share nine times in ten, but another choice of orbitals often changes a share by 10 to 60% of itself, and typically moves a centre by 0.1 eV, or by 0.3 for an early metal's d and 0.7 for a metal's p."}, "notes": ["Our DFT code projects the states on free atoms' orbitals, made orthogonal by Löwdin's method, and our own script averages over energy, so counts and shares are approximate.", "A shell's centre is the mean energy of the middle 80% of its filled states, over all its element's atoms, and its marks are the means around their 10% and 90% points. Its count includes its share of the bonds, so a formally empty shell has one too.", "Energies are from the valence-band top, and states are counted down to −17 eV. A shell may have gaps between its marks, so its centre is a mean and needn't be a level. Weight in a distant band can pull a mark far out, and the centre too.", "The shares of the highest filled and the lowest empty state are means over any states that are degenerate with them. Those within 0.3 eV can differ, since a flatter band nearby can outweigh that state.", "The rest of the states lies in shells that aren't named, such as most elements' outer s, or in no orbital, as between the atoms. Most metals' empty p shells aren't projected on, so their neighbours' counts and shares take in part of that weight.", "These states are calculated without spin–orbit coupling, which would split Bi 6p, I 5p, In 5p and Rb 4p, and could mix or swap the make-up of the band edges.", "The remaining notes are on the crystal's structure and ground state.", "Without spin–orbit coupling, the gap in r²SCAN+rVV10 of a compound of Pb, Bi or Po can be far wider than the real one, as it is in PbTe and Bi₂Te₃.", "With spin–orbit coupling a gap in r²SCAN+rVV10 is usually too narrow, so it needn't be nearer the real one than the gap without."], "caution": "The crystal's structure or ground state is in some doubt; see the notes after the results.", "structure": {"cell": {"a": 8.298, "c": 23.27}, "sites": [["Rb", "3a", 0, 0, 0], ["Bi", "3a", 0, 0, 0.4955], ["In", "3a", 0, 0, 0.3146], ["In", "3a", 0, 0, 0.8274], ["I", "9b", -0.022, 0.2895, 0.571], ["I", "9b", 0.0345, 0.717, 0.4133]], "relaxed_in": "r²SCAN+rVV10", "starting_structure": "a calculated one from the Alexandria database"}, "values": {"filled_shells": {"Rb 4p": {"electrons_per_atom": 6.0, "centre_eV": -11.59, "lower_mark_eV": -11.6, "upper_mark_eV": -11.6}, "Bi 6s": {"electrons_per_atom": 2.0, "centre_eV": -11.49, "lower_mark_eV": -13.8, "upper_mark_eV": -5.8}, "Bi 6p": {"electrons_per_atom": 2.3, "centre_eV": null, "lower_mark_eV": null, "upper_mark_eV": -3.3}, "In 5s": {"electrons_per_atom": 1.9, "centre_eV": -3.31, "lower_mark_eV": -5.4, "upper_mark_eV": -0.6}, "In 5p": {"electrons_per_atom": 1.1, "centre_eV": null, "lower_mark_eV": null, "upper_mark_eV": -2.0}, "I 5p": {"electrons_per_atom": 5.3, "centre_eV": -2.65, "lower_mark_eV": -4.5, "upper_mark_eV": -1.6}}, "shares_within_0.3_eV_of_the_valence_band_top_percent": {"I 5p": 51, "In 5s": 41, "Bi 6p": 3, "In 5p": 3, "the rest": 3}, "shares_within_0.3_eV_of_the_conduction_band_bottom_percent": {"Bi 6p": 49, "I 5p": 24, "In 5p": 15, "the rest": 12}, "shares_of_the_highest_filled_state_percent": {"I 5p": 52, "In 5s": 41, "Bi 6p": 4, "the rest": 2}, "shares_of_the_lowest_empty_state_percent": {"Bi 6p": 46, "In 5p": 20, "I 5p": 20, "the rest": 14}}, "ground_state": {"method": "r²SCAN+rVV10", "program": "our DFT code", "energy_above_hull_meV_per_atom": 92, "magnetic_order": "none"}, "notes_on_the_results": {"notes": ["Part of Bi 6p lies far down, among the s bands, which pull its lower mark down to −10.8 eV, and can pull its centre too, which comes out at −4.70 eV, so neither is given as a value.", "Part of In 5p lies far down, among the s bands, which pull its lower mark down to −13.0 eV, and can pull its centre too, which comes out at −4.57 eV, so neither is given as a value.", "The highest energy at which Rb 4p holds most of the states is −11.56 eV, and the next band begins 0.50 eV above that.", "The remaining notes are on the crystal's structure and ground state.", "The crystal's relaxation moved far from the starting structure."]}, "run_times": {"this_property": ["Our DFT code, r²SCAN+rVV10 single point with density of states (10 atoms, 4×4×4 k-mesh, 8×8×8 k-mesh for the density of states): 67 s on 16 vCPUs (Intel Xeon)."]}}